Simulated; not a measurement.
{"formula": "Sc3AgAu2", "space_group": "P-3m1", "property": "optical response and colour of a metal", "method": {"name": "r²SCAN", "program": "dft", "known_error": "In our tests on 21 metals, its reflectance near 633 nm missed the measured one by 4 percentage points in the median, but by 19 to 28 in copper, TiN and AuAl₂, and in an earlier test by 38 in VN."}, "notes": ["The spectrum is that of independent particles, without local fields or spin–orbit coupling. The free electrons' damping isn't calculated, but taken as 0.1 eV. The transitions between bands are smeared by 0.1 eV, and their lifetimes, which would smooth peaks and dips, are left out.", "A reflectance is a flat surface's at normal incidence, and the colour is that of its mirror reflection in daylight. They and ε are means over polarisations. The film is free-standing and has that mean ε, and the sunlight is AM1.5G. The sphere is far smaller than the wavelength, and a value for a range is a mean over photon energy. The dip is the lowest clear local minimum from 390 to 750 nm, and its place is only rough.", "r²SCAN puts the filled d bands of Au too high, so any transitions from them begin too low, in a true metal by some tenths of an eV.", "The lowest plasmon is taken as the first energy at which ε₁ rises through zero with an ε₂ under 2, or under 5 if that zero is sharp. The strongest peak of energy loss can lie far higher. Over 8 eV ε₁ often grazes zero, so the plasmon can be many eV wide, and another zero could have counted. Its energy hasn't been tested against measurement."], "structure": {"cell": {"a": 4.793, "c": 11.773}, "sites": [["Sc", "2c", 0, 0, 0.247], ["Sc", "2d", "1/3", "2/3", 0.0788], ["Sc", "2d", "1/3", "2/3", 0.5808], ["Ag", "2d", "1/3", "2/3", 0.3282], ["Au", "1a", 0, 0, 0], ["Au", "1b", 0, 0, 0.5], ["Au", "2d", "1/3", "2/3", 0.8217]], "relaxed_in": "r²SCAN", "starting_structure": "a calculated one from the Alexandria database"}, "values": {"unscreened_plasma_energy_of_free_electrons_eV": 4.43, "least_unscreened_plasma_energy_over_polarisations_eV": 4.16, "polarisation_of_plasmon_and_onset": "none, as they are those of the mean ε", "lowest_plasmon_eV": 11.68, "interband_onset_eV": null, "reflectance_percent": {"450 nm": 32, "550 nm": 29, "633 nm": 46, "650 nm": 50}, "permittivity_at_633_nm": {"ε1": -2.7, "ε2": 5.9}, "dip_in_reflectance": {"wavelength_nm": 510, "reflectance_percent": 26}, "interband_ε2": {"0.5 eV": 76, "0.75 eV": 25, "1 eV": 11, "1.25 eV": 6.9, "1.5 eV": 7.0, "2 eV": 5.5, "3 eV": 8.0, "5 eV": 7.2}, "plasmonic_quality_−ε1/ε2_at_633_nm": 0.46, "colour_CIELAB": {"L*": 64, "a*": 16, "b*": 2, "C*": 16}, "sunlight_absorbed_by_an_opaque_piece_percent": 42, "daylight_through_a_10_nm_film_percent": 58, "width_of_hyperbolic_range_eV": 0.0, "absorption_of_a_small_sphere_in_water_um2_per_um3": {"400 to 700 nm": 26, "700 to 1350 nm": 9.9}, "mean_interband_ε2_from_800_to_2500_nm": 19}, "ground_state": {"method": "r²SCAN", "program": "dft", "energy_above_hull_meV_per_atom": 7, "magnetic_order": "none"}, "notes_on_the_results": {"notes": ["The free electrons' plasma energy is 4.43 eV (4.6 across c and 4.2 along c). The mean ε₁ first rises through zero at 2.20 eV, but with an ε₂ of 5.2 that is too damped to count as a plasmon. The lowest zero that is sharp, or has little loss, is the plasmon at 11.68 eV.", "Up to 8 eV, the mean ε₂ of the transitions between bands has a local peak of 12 at 5.8 eV. It is already over 1 at 0.3 eV, the lowest energy that is looked at, so no onset is given. A clear window, in which it stays under 1 just above the plasmon, is looked for only where the plasmon lies under 5 eV.", "Between 0.5 and 5 eV, a small sphere of it in water absorbs with its most prominent peak at 2.02 eV, where its cross-section for each volume is 36 μm² per μm³ and ε is −2.1 + 5.6i for the polarisation that absorbs most. The sphere's plasmon needs ε₁ near −3.5 and a small ε₂."]}, "run_times": {"this_property": ["r²SCAN single point with independent-particle optics (12 atoms, 243 k-points, 189 bands, k·p interpolation between the k-points): 3.9 min on 4 vCPUs (Intel Xeon)."]}}